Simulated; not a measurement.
{"formula": "CaLaMnCrO6", "space_group": "Pc", "property": "magnetic ordering temperature, exchange couplings and magnons", "method": {"name": "r²SCAN linear response, with a classical Monte Carlo", "program": "The DFT code and UppASD 6.0.2", "known_error": "On insulators it came within a fifth of the measured ordering temperature for 10 of 16 in our first test, but within a quarter for only 3 of 11 in a second, where it gave 0.5 to 5 times the measured one."}, "notes": ["The spins are turned slightly, with all the electrons free to relax, and the energy is mapped on E = −Σ J e·e over pairs of unit vectors, so a positive J favours parallel spins.", "The response is on a k-mesh of 96 points, with 212 empty bands and a smearing of 0.05 eV.", "The response leaves out the U with which the crystal was relaxed.", "The Curie–Weiss temperature is much rougher than an ordering temperature, and can have the wrong sign where couplings compete.", "A coupling's neighbours are the number of such pairs that an atom of its first site has, on average.", "With the same couplings, quantum spins S would have mean-field and Curie–Weiss temperatures (S + 1)/S times as large as these classical ones.", "For Cr, Mn, Fe and Ni, r²SCAN's couplings are about 1.1 to 1.7 times too strong (judging by Alaei et al., arXiv:2504.15764). Classical spins order too low, which partly hides that in the temperature.", "The remaining notes are on the crystal's structure and ground state.", "In our tests on oxides, the gap in r²SCAN with a U missed measured ones by 0.5 eV on average, and was about as often too wide as too narrow.", "r²SCAN+U can choose the wrong magnetic order, or give one to a crystal that really has none."], "structure": {"cell": {"a": 5.394, "b": 5.393, "c": 9.325, "beta": 125.25}, "sites": [["Ca", "2a", 0, 0.2159, 0], ["La", "2a", 0.4893, 0.2708, 0.4999], ["Mn", "2a", 0.2432, 0.2505, 0.7503], ["Cr", "2a", 0.7423, 0.2512, 0.2494], ["O", "2a", 0.0563, 0.0229, 0.281], ["O", "2a", 0.4163, 0.4718, 0.2129], ["O", "2a", 0.4834, 0.0313, 0.7189], ["O", "2a", 0.5579, 0.2579, 0.9945], ["O", "2a", 0.9393, 0.2373, 0.505], ["O", "2a", 1.0018, 0.4616, 0.7867]], "relaxed_in": "r²SCAN+U (U = 1.7 eV on Mn and 1 eV on Cr)", "starting_structure": "a calculated one from the Alexandria database"}, "values": {"curie_temperature_K": 215, "mean_field_temperature_K": 305, "curie_weiss_temperature_K": -345, "model_keeps_the_order": true, "magnon_bandwidth_meV": 61, "mean_spins_with_what_they_induce_μB": {"Mn": 2.87, "Cr": 2.88}, "chief_couplings": [{"pair": "Mn–Cr", "distance_Å": 3.81, "neighbours": 6, "spins": "opposed", "J_meV": -14.0}, {"pair": "Mn–Mn", "distance_Å": 5.39, "neighbours": 12, "spins": "parallel", "J_meV": {"from": -0.39, "to": 0.0}}, {"pair": "Cr–Cr", "distance_Å": 5.39, "neighbours": 12, "spins": "parallel", "J_meV": -1.1}]}, "ground_state": {"method": "r²SCAN+U", "program": "dft", "energy_above_hull_meV_per_atom": 0, "magnetic_order": "ferrimagnetic"}, "notes_on_the_results": {"notes": ["In this calculation it is an insulator.", "All of one atom's couplings add up to: Mn +84.1, Cr +73.2 meV. In such a sum each counts as positive where it favours this order. The model fades them out between 7 and 14 Å, and each sum is of the faded ones, though the chief couplings are given whole. In the model, parallel spins lie 84 meV per spin above this order, with the structure held.", "In the model this order is stable against every small turn, so no spiral, canting or other order lies lower.", "The magnons are from linear spin-wave theory without anisotropy, and long waves travel at 19 km/s."]}, "run_times": {"this_property": ["r²SCAN single point (20 atoms, 72 k-points, spin-polarised, light settings): 17 s on 16 vCPUs (AMD EPYC).", "r²SCAN single point with exchange couplings (20 atoms, 96 k-points, spin-polarised): 5.2 min on 16 vCPUs (AMD EPYC).", "UppASD, classical Heisenberg Monte Carlo temperature scan with the model's ground state and spin waves (4 spins and 404 couplings per cell, supercells of some thousands of spins): 20 s on 16 vCPUs (AMD EPYC).", "Together these used 93 vCPU-minutes."]}}